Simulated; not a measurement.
{"formula": "K2FeF5", "space_group": "Pnma", "property": "lattice thermal conductivity", "of": {"temperature_K": 300}, "method": {"name": "the phonons' Boltzmann equation with three-phonon, four-phonon and isotope scattering but none by spins, and wave-like tunnelling between branches, on forces from r²SCAN+U", "program": "The DFT code, phono3py 4.13 and FourPhonon 1.3, with our own scripts for the force constants", "known_error": "In our tests near 300 K, some in PBEsol, crystals that were too anharmonic for this method or had imaginary modes came out at 0.3 to 4 times the measured value."}, "notes": ["The forces are those of the antiferromagnetic state that was calculated, at 0 K. Heat that the spins carry is left out, and so is their scattering of phonons. That scattering would lower the lattice's part, above all where the spins are disordered. In our test at 300 K, MnF₂, MnO and MnTe, and NiO and Fe₂O₃ with a U, came out at 0.7 to 1.4 times their measured conductivities, but Cr₂O₃ at 3.4 times.", "An element's sites are numbered in the order in which the structure lists them.", "Wavevectors q are in the reciprocal axes of the conventional cell.", "The remaining notes are on the crystal's structure and ground state.", "In our tests on five chlorides and bromides, the gap in r²SCAN with a U was up to 1.5 eV too narrow. We have tested no fluoride, whose gap may be several eV too narrow.", "r²SCAN+U can choose the wrong magnetic order, or give one to a crystal that really has none."], "caution": "Some of these results are doubtful; see the notes after them.", "structure": {"cell": {"a": 7.326, "b": 5.662, "c": 11.519}, "sites": [["K", "4c", 0.0171, 0.25, 0.223], ["K", "4c", 0.3417, 0.25, 0.9152], ["Fe", "4c", 0.3279, 0.25, 0.5632], ["F", "4a", 0, 0, 0], ["F", "4c", 0.2197, 0.25, 0.4098], ["F", "4c", 0.4761, 0.25, 0.6981], ["F", "8d", 0.1743, 0.0031, 0.6151]], "relaxed_in": "r²SCAN+U (U = 2.5 eV on Fe)", "starting_structure": "a measured one from the Crystallography Open Database"}, "values": {"conductivity_W_per_m_K": null}, "ground_state": {"method": "r²SCAN+U", "program": "dft", "energy_above_hull_meV_per_atom": 0, "magnetic_order": "antiferromagnetic"}, "notes_on_the_results": {"notes": ["The conductivity isn't settled, since at 300 K the calculated widths of its phonons are on average 11.9% of their frequencies, and we trust this perturbation theory only up to 8%. Without four-phonon scattering, whose calculated rates are unsure once they are so high, the mean width would be 7.3%. The fitted force constants give no imaginary phonon.", "The solution itself came to 0.71 W/(m K), as a mean over directions. That and the figures below may be far off, and count as no values. In our tests, crystals that were too anharmonic mostly came out at 0.4 to 0.9 times their measured conductivities, but CuI at 4 times. The force constants were fitted to the forces in 46 randomly displaced supercells, with Born charges found by perturbation theory with PBEsol+U, on the crystal as relaxed in that, with a U of 3.5 eV on Fe.", "By direction, the solution came to 0.59 W/(m K) along a, 0.91 along b and 0.63 along c.", "The heat capacity is 2.44 MJ/(m³ K). In displacements as large as classical thermal motion's, the cubic forces are 24% of the harmonic ones. The strongest bonds set that figure, which says little of a loosely held atom. Over all the modes, most of which carry little heat, the phonons' widths are on average 11.9% of their frequencies, and would be 7.3% without four-phonon scattering. Four-phonon collisions make 29% of the scattering of those that carry the heat.", "Half of the heat is carried by phonons below 47 cm⁻¹, and nine tenths below 278, in a spectrum that reaches 576 and whose widest gap runs from 304 to 383. Half is carried by free paths of over 3.0 nm, in modes that hold 0.69% of the heat capacity. Half is carried by phonons that are faster than 2.2 km/s, and half by those that live longer than 1.00 ps. These medians follow whichever modes still carry the heat, so more scattering can raise them.", "By frequency, in steps of 50 cm⁻¹ from zero, the shares of the heat are 55, 19, 7, 2, 4, 5, 0, 0, 1 and 3%, with 4% above 500. By branch, counted from the lowest at each wavevector, the first 6 carry 21, 23, 7, 4, 4 and 2%, and the other 90 together 38%.", "These are the 8 modes with the largest shares of the heat on this mesh of 147 wavevectors, each with its number of equivalent wavevectors, its frequency, speed and lifetime, and their joint share: branch 3 at q = (0, 1/7, 0), ×2, 42 cm⁻¹, 4.8 km/s, 2.4 ps, 4.2%; branch 1 at q = (0, 1/7, 0), ×2, 21 cm⁻¹, 2.5 km/s, 6.5 ps, 3.2%; branch 2 at q = (0, 1/7, 0), ×2, 23 cm⁻¹, 2.7 km/s, 5.5 ps, 3.0%; branch 2 at q = (1/7, 1/7, 0), ×4, 28 cm⁻¹, 2.5 km/s, 3.7 ps, 3.0%; branch 5 at q = (0, 0, 1/3), ×2, 46 cm⁻¹, 4.4 km/s, 1.6 ps, 2.9%; branch 2 at q = (1/7, 1/7, 1/3), ×8, 38 cm⁻¹, 2.3 km/s, 2.2 ps, 2.9%; branch 2 at q = (1/7, 0, 0), ×2, 17 cm⁻¹, 2.5 km/s, 7.8 ps, 2.6%; branch 1 at q = (1/7, 1/7, 1/3), ×8, 36 cm⁻¹, 2.3 km/s, 2.1 ps, 2.6%. The modes nearest Γ also stand for the longer waves that the mesh misses, so their shares, and those of the lowest frequencies, depend on the mesh. The four-phonon rates are sampled at random, so the lifetime and share of a mode that is scattered mostly that way can be far off.", "It would be 24% higher without four-phonon scattering, the same with one isotope of each element, and the same by relaxation times, which treat every collision as resisting the flow. Tunnelling between modes gives 59% of it, or 0.42 W/(m K), which is left out of the shares of the heat above. Our own correction for the longest sound waves, which phono3py's mesh samples poorly, gives 7% of the conductivity. In grains of 100 nm, whose walls scatter every phonon, it is 0.69 W/(m K), or 97% as much. That includes 0.42 W/(m K) of tunnelling, which was calculated again with the walls' scattering added to the modes' widths. Of the heat in those grains, tunnelling aside, half is carried below 49 cm⁻¹ and nine tenths below 284, and the lowest three branches carry 49%. With tunnelling, the conductivity within such a grain is 0.58 W/(m K) along a, 0.88 along b and 0.62 along c. Tunnelling isn't calculated again for the mean values without four-phonon scattering and with one isotope of each element, but is held at 0.42 W/(m K).", "By the fitted force constants, the lowest optical mode at Γ is 38 cm⁻¹, with 89% of its kinetic energy on F (45% on F1 and 27% on F4); and the lowest mode of the waves that double the cell, at q = (0, 0, 1/2), is 35 cm⁻¹, moving the atoms mostly along a, with 42% of its kinetic energy on F (19% on F4 and 11% on F3), 33% on K (22% on K2 and 11% on K1) and 26% on Fe. Under 40 cm⁻¹ the fit can be off by tens of cm⁻¹, and can hide a weak instability. A mode can be low because its atoms are heavy, so these shares needn't show which atom is held most loosely.", "At 300 K its phonons are strongly damped. Heat then also shifts their frequencies, which is left out, and can change the value by a third or more.", "A separate calculation of its harmonic spectrum, by frozen waves, found no imaginary mode at its own wavevectors."]}, "run_times": {"this_property": ["Drawing of randomly displaced supercells: 3 s on 4 vCPUs (Intel Xeon).", "r²SCAN+U single point, 50 runs (spin-polarised): from 15 s (96 atoms, 2 k-points) to 1.8 min (160 atoms, 6 k-points) on 16 vCPUs, summing to 35 min.", "PBEsol+U single point (32 atoms, 24 k-points, spin-polarised): 42 s on 4 vCPUs (AMD EPYC).", "PBEsol+U single point (32 atoms, 80 k-points, spin-polarised): 41 s on 16 vCPUs (AMD EPYC).", "PBEsol+U relaxation (32 atoms, 24 k-points, spin-polarised, 5 steps): 19 s on 16 vCPUs (AMD EPYC).", "PBEsol+U single point with band energies, 2 runs (32 atoms, 80 k-points, spin-polarised): 64 s (bands at 59 k-points) and 73 s (bands at 60 k-points) on 16 vCPUs (AMD EPYC).", "PBEsol+U DFPT permittivity and Born charges with their ground state (32 atoms, 24 k-points, further k-points of its own for the field's response, spin-polarised): 65 s on 16 vCPUs (AMD EPYC).", "phono3py and FourPhonon, phonon Boltzmann transport with three-phonon scattering and randomly sampled four-phonon processes, after a fit of force constants to given forces (32 atoms, 147 three-phonon q-points): 5.4 min on 16 vCPUs (AMD EPYC).", "Together these used 12 vCPU-hours."]}}